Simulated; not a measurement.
{"formula": "BaAg2NpBr8", "space_group": "P-1", "property": "band gap", "method": {"name": "HSE06, without phonons or spin–orbit coupling", "program": "dft", "known_error": "We have no test on such magnets, and in our tests on four magnetic dioxides of actinides HSE06 missed the measured gap by 0.3 eV on average."}, "notes": ["The least direct gap is taken within one spin.", "Spin–orbit coupling, which is left out, splits a partly filled f shell, and may change this gap markedly.", "Coordinates of k are in the reciprocal axes of the conventional cell.", "The remaining notes are on the crystal's structure and ground state.", "A partly filled 5f shell has several states in r²SCAN, and a calculation can end in one that is up to 0.1 eV per atom above the lowest, with another gap and another ranking of the magnetic orders.", "The ground state's moments on neptunium are the spins alone, without the orbital moments that spin–orbit coupling brings. The real moments on neptunium, and their order, may be quite different, or they may vanish.", "r²SCAN puts the filled 5f levels of neptunium too high and the empty ones too low, so the real gap may be much wider than r²SCAN's, as it was by 1.5 to 2 eV in our tests of three dioxides.", "r²SCAN+rVV10 can choose the wrong magnetic order, or give one to a crystal that really has none."], "caution": "The crystal's structure or ground state is in some doubt; see the notes after the results.", "values": {"band_gap_eV": 1.95, "gap_type": "indirect", "valence_top_at": "zone-boundary point k = (0, 0, 0.5)", "conduction_bottom_at": "zone-boundary point k = (0.5, 0, 0)", "least_direct_gap_eV": 1.98, "least_direct_gap_at": "zone-boundary point k = (0, 0, 0.5)", "band_gap_with_spin_orbit_eV": null}, "structure": {"cell": {"a": 6.627, "b": 6.93, "c": 9.303, "alpha": 68.51, "beta": 90.63, "gamma": 79.51}, "sites": [["Ag", "2i", 0.5245, 0.28, 0.1977], ["Ba", "1a", 0, 0, 0], ["Np", "1b", 0, 0, 0.5], ["Br", "2i", 0.0765, 0.2868, 0.2093], ["Br", "2i", 0.1359, 0.2288, 0.6553], ["Br", "2i", 0.3825, 0.7576, 0.5189], ["Br", "2i", 0.4577, 0.729, 0.0793]], "relaxed_in": "r²SCAN+rVV10", "starting_structure": "a calculated one from the Alexandria database"}, "ground_state": {"method": "r²SCAN+rVV10", "program": "dft", "energy_above_hull_meV_per_atom": 53, "band_gap_eV": 0.94, "band_gap_with_spin_orbit_eV": 0.99, "magnetic_order": "ferromagnetic", "kind_of_order_is_decided_in_this_method": false}, "notes_on_the_results": {"notes": ["Both edges belong to the majority spin.", "HSE06 with spin–orbit coupling isn't set up here for magnets. The change that the coupling makes in r²SCAN+rVV10 would leave a gap of 2.00 eV, but what it does to this partly filled shell there needn't hold in HSE06.", "The remaining notes are on the crystal's structure and ground state.", "The magnetic order is undecided, since the lowest states are too close to rank with confidence."]}, "run_times": {"this_property": ["HSE06 single point with band energies, 2 runs (12 atoms, 24 k-points, bands at 7 k-points, spin-polarised): 9.3 to 19 min each on 16 vCPUs (Intel Xeon).", "PBEsol+U single point, 2 runs (12 atoms, 12 k-points, spin-polarised): 23 s to 3.7 min each on 4 vCPUs (Intel Xeon).", "PBEsol+U search for the lowest filling of the orbitals (12 atoms, 12 k-points, spin-polarised, light settings): 4.3 min on 4 vCPUs (Intel Xeon).", "Together these used 8.1 vCPU-hours."]}}